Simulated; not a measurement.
{"formula": "C12H10N10Zn", "space_group": "P-1", "property": "band gap", "method": {"name": "HSE06, without phonons or spin–orbit coupling, but for the values that name the coupling", "program": "dft", "known_error": "In our tests on crystals of molecules or rare-gas atoms, HSE06's gap was 2 to 4.6 eV narrower than our G₀W₀'s and 3.8 narrower than one measured band gap, though 0.3 above one edge of absorption."}, "notes": ["HSE06's band edges were sought on its k-mesh, at points where the ground state's bands lie at or near their edges, and where its own levels pointed to a narrower gap. So a place that symmetry doesn't fix is usually taken from those bands, and is only rough.", "Coordinates of k are in the reciprocal axes of the conventional cell.", "The remaining notes are on the crystal's structure and ground state.", "r²SCAN makes azides too stable beside N₂. So an azide can seem stable though the real one would release energy by giving off N₂."], "values": {"band_gap_eV": 4.32, "gap_type": "indirect", "valence_top_at": "zone-boundary point k = (0.5, 0, 0)", "conduction_bottom_at": "near k = (0.3, 0.41, −0.25)", "least_direct_gap_eV": 4.36, "least_direct_gap_at": "near k = (0.42, 0.4, −0.3)", "band_gap_with_spin_orbit_eV": 4.32}, "structure": {"cell": {"a": 7.106, "b": 8.894, "c": 11.284, "alpha": 92.88, "beta": 104.25, "gamma": 100.29}, "sites": [["Zn", "2i", 0.2029, 0.3529, 0.2093], ["C", "2i", 0.1715, 0.24, 0.5243], ["C", "2i", 0.1803, 0.3262, 0.6321], ["C", "2i", 0.2366, 0.29, 0.9572], ["C", "2i", 0.2414, 0.1037, 0.5272], ["C", "2i", 0.25, 0.5345, 0.9931], ["C", "2i", 0.263, 0.275, 0.7441], ["C", "2i", 0.2683, 0.5111, 0.8766], ["C", "2i", 0.3244, 0.0558, 0.6403], ["C", "2i", 0.3259, 0.7908, 0.5592], ["C", "2i", 0.3382, 0.1412, 0.7497], ["C", "2i", 0.4362, 0.6845, 0.5995], ["C", "2i", 0.4525, 0.1149, 0.2666], ["N", "2i", 0.04, 0.7984, 0.7994], ["N", "2i", 0.1479, 0.86, 0.8944], ["N", "2i", 0.1957, 0.7854, 0.2516], ["N", "2i", 0.2139, 0.6641, 0.2783], ["N", "2i", 0.2337, 0.5418, 0.3134], ["N", "2i", 0.2297, 0.3953, 0.0421], ["N", "2i", 0.261, 0.3557, 0.8552], ["N", "2i", 0.2582, 0.9227, 0.9838], ["N", "2i", 0.3973, 0.9174, 0.6449], ["N", "2i", 0.426, 0.2553, 0.2922], ["H", "2i", 0.1054, 0.2774, 0.4365], ["H", "2i", 0.1172, 0.4287, 0.6295], ["H", "2i", 0.2225, 0.1681, 0.9655], ["H", "2i", 0.2054, 0.7892, 0.4799], ["H", "2i", 0.2323, 0.0368, 0.4422], ["H", "2i", 0.251, 0.6405, 0.0443], ["H", "2i", 0.2877, 0.5894, 0.8088], ["H", "2i", 0.3654, 0.0343, 0.1897], ["H", "2i", 0.4042, 0.1032, 0.8375], ["H", "2i", 0.428, 0.5711, 0.558]], "relaxed_in": "r²SCAN+rVV10", "starting_structure": "a measured one from the Crystallography Open Database"}, "ground_state": {"method": "r²SCAN+rVV10", "program": "dft", "energy_above_hull_meV_per_atom": 275, "band_gap_eV": 3.41, "magnetic_order": "none"}, "notes_on_the_results": {"notes": ["Spin–orbit coupling doesn't change the gap in r²SCAN on this structure, and so is taken not to change HSE06's.", "The remaining notes are on the crystal's structure and ground state.", "Its volume ends 6% smaller than in the measured structure from which it began. The calculation leaves out thermal and zero-point expansion."]}, "run_times": {"this_property": ["HSE06 single point with band energies (66 atoms, 12 k-points, bands at 8 k-points): 41 s on 32 vCPUs (AMD EPYC).", "r²SCAN single point, 2 runs (66 atoms): 19 s (18 k-points) and 25 s (72 k-points) on 16 vCPUs.", "r²SCAN single point with band energies, 3 runs (66 atoms, 18 k-points): from 21 s (bands at 60 k-points) to 37 s (bands at 96 k-points) on 16 vCPUs, summing to 90 s.", "r²SCAN+SOC single point with band energies (66 atoms, 18 k-points, with a search for the band edges over many further k-points): 50 s on 16 vCPUs (Intel Xeon).", "Together these used 71 vCPU-minutes.", "Of these, the runs added for a study of the band edges with spin–orbit coupling (methods run: r²SCAN, r²SCAN+SOC) used 49 vCPU-minutes.", "A calculation may also rest on runs that weren't added for it."]}}